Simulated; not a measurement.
{"material": "amorphous B₇₄N₂₆ at 3.061 g/cm³", "nominal_atomic_percent": {"B": 74.0, "N": 26.0}, "how_its_cells_were_made": "Learned potentials (NEPs) cooled 6 melts of about 100 atoms (starting temperature 3800 to 4600 K) at 8.7 to 36 K/ps, at the stated density. Of several coolings of each, the amorphous one of lowest energy was annealed by the learned potential PET-MAD. The amorphous ones were 6 from NEP89. VASP, in r²SCAN+rVV10 without spin, then relaxed each glass's atoms at 0 K. Springs hindered gas molecules from forming while it was hot. The density is an input. So fast a quench leaves far more dangling bonds than a real film has, and the composition may really crystallise or unmix.", "cells": 6, "density": {"method": "It's an input.", "g_per_cm3": 3.06}, "pressure": {"method": "The static pressure at that density, in r²SCAN+rVV10 by our DFT code.", "known_error": "It was within 1.5 GPa of VASP's in 19 films. It depends on the quench, and isn't a prediction of a deposited film's stress.", "caution": "Some of these results are doubtful; see the notes after them.", "gpa": 16.5, "notes_on_the_results": {"caution": ["At this density the quenched network is strongly compressed, so the values below aren't those of a film that is free of stress."]}}, "thermal_conductivity": {"method": "Calculated by the harmonic theory of Allen and Feldman, in r²SCAN+rVV10 without spin, by our plane-wave PAW DFT code. That relaxed each cell's atoms again at its volume, to 0.003 eV/Å, and found its force constants by perturbation theory, at 500 eV and the k-point (¼, ¼, ¼). They were interpolated to 4×4×4 wavevectors, with the long-ranged forces of the Born charges. Those forces are left out in cells 1, 3 and 4, and the levels there are smeared by 0.05 eV. A mode's diffusivity sums its couplings to the others by the heat flux, and we gave that sum's delta function a Gaussian's standard deviation of 2.5 meV, which is four spacings of the lower half of the modes. The modes have Bose–Einstein statistics, and the structure is frozen at every temperature. Anharmonicity, the long free paths of sound waves, any electrons' heat and a film's interfaces are left out.", "known_error": "It failed its check, and can read far too low. For 17 films of silicon nitride, silicon and carbon at room temperature, it gave a median 0.7 of the measured value, and 0.4 to 1.0 for eight in ten. It told them apart no better than one constant does. Hydrogenated silicon came out at a third of the measured value, and a bulk diamond-like carbon at under a tenth. Three carbon films read 0.8 to 1.5 at room temperature, and 0.4 to 0.9 at 100 K.", "numerical_tests": "In tests on ten networks' cells, more k-points moved the value at 300 K by 1% or less, and the Born charges' forces by up to 3%. Twice the atoms raised silicon's by 11%. VASP's force constants, with our own sum, agreed within about 1% in one cell.", "cautions": ["Some of these results are doubtful; see the notes after them."], "at_300_k_w_per_m_k": 2.24, "its_standard_error_over_the_cells": 0.02, "by_cell_at_300_k_w_per_m_k": {"1": 2.25, "2": 2.27, "3": 2.23, "4": 2.32, "5": 2.14, "6": 2.26}, "thermal_diffusivity_at_300_k_mm2_per_s": 0.832, "by_temperature_w_per_m_k": {"100 K": 0.501, "150 K": 0.983, "200 K": 1.47, "250 K": 1.89, "300 K": 2.24, "400 K": 2.74, "500 K": 3.06, "600 K": 3.26}, "notes_on_the_results": {"cautions": ["In every cell, halving or doubling the Gaussian changes the value at 300 K by 10 to 15%.", "In every cell, halving or doubling the Gaussian changes the value at 100 K by 33 to 46%.", "Cell 1: Its response to a field was very uneven, or off by over 10% by the program's estimate, so it was run again without the field.", "Cell 4: Its response to a field was very uneven, or off by over 10% by the program's estimate, so it was run again without the field."]}}, "minimum_thermal_conductivity": {"method": "Cahill and Pohl's formula, for comparison, with the speeds of sound from Voigt's averages of VASP's r²SCAN+rVV10 elastic constants. For those a learned potential proposed how the ions follow a strain.", "known_error": "For 17 films, the value at 300 K was a median 0.75 of the measured one, and 0.55 to 1.5 for eight in ten. It told them apart no better than one constant does.", "longitudinal_and_transverse_speeds_km_per_s": [14.6, 8.99], "at_300_k_w_per_m_k": 1.9, "at_high_temperature_w_per_m_k": 5.3}, "thermodynamics": {"method": "Our harmonic sums over the same r²SCAN+rVV10 modes of our DFT code, at constant volume.", "known_error": "They weren't checked against measurements. They leave out anharmonicity, expansion, the glass transition and the configurational entropy.", "heat_capacity_j_per_g_k": {"100 K": 0.0933, "150 K": 0.256, "200 K": 0.463, "250 K": 0.678, "300 K": 0.882, "400 K": 1.22, "500 K": 1.45, "600 K": 1.62}, "vibrational_entropy_at_300_k_j_per_k_and_mole_of_atoms": 5.44, "zero_point_energy_mev_per_atom": 141.0}, "vibrations": {"method": "Our sums over the same harmonic r²SCAN+rVV10 modes and Allen–Feldman diffusivities of our DFT code, with the cells pooled. A participation ratio is 1 where all atoms share a mode's energy equally.", "known_error": "They weren't checked against measurements. In four cells of various glasses, VASP's wavenumbers agreed within about 5 cm⁻¹ (root mean square). So small a cell describes the lowest band poorly, and overstates a localised mode's participation ratio.", "columns": ["per cent of the modes", "their mean diffusivity in mm²/s", "per cent of the conductivity at 300 K", "their mean participation ratio at Γ", "per cent of the infrared intensity at Γ, by the Born charges of cells 2, 5 and 6"], "by_wavenumber_per_cm": {"0 to 100": [0.1, 6.631, 2.0, null, 0.0], "100 to 200": [1.1, 3.517, 11.3, 0.14, 0.2], "200 to 300": [3.7, 1.577, 15.3, 0.35, 3.2], "300 to 400": [6.8, 0.991, 15.6, 0.46, 3.2], "400 to 500": [9.5, 0.851, 16.3, 0.5, 4.3], "500 to 600": [11.3, 0.778, 14.8, 0.53, 4.0], "600 to 700": [11.5, 0.701, 11.1, 0.53, 5.5], "700 to 800": [10.4, 0.564, 6.5, 0.5, 6.4], "800 to 900": [10.8, 0.383, 3.5, 0.43, 10.0], "900 to 1000": [11.6, 0.268, 2.1, 0.41, 14.1], "1000 to 1100": [10.6, 0.191, 1.0, 0.34, 20.0], "1100 to 1200": [7.5, 0.125, 0.3, 0.25, 16.8], "1200 to 1300": [3.7, 0.065, 0.1, 0.12, 7.4], "1300 to 1400": [1.0, 0.013, 0.0, 0.04, 3.4], "1400 to 1500": [0.2, 0.004, 0.0, 0.03, 1.3], "1500 to 1600": [0.1, 0.0, 0.0, 0.02, 0.2]}}, "dielectric_response": {"method": "Perturbation theory in r²SCAN+rVV10 by our DFT code, on a shifted 2×2×2 mesh, with the ions' part from the harmonic modes at Γ. One soft mode can dominate that part in a cell, so these are medians over cells 2, 5 and 6.", "known_error": "These weren't checked against measurements, and defect levels in a quenched cell's gap can inflate them. In 16 cells the electronic constant was a median 7% above that of a method in VASP, and the static one 11%. In cell 2, the program warned that the k-points may be too few for this response.", "electronic_dielectric_constant": 13.5, "static_dielectric_constant": 19.6, "mean_born_charges_e": {"B": 0.84, "N": -2.39}}, "run_times": ["r²SCAN+rVV10 relaxation, perturbation theory with a field and Allen–Feldman sums in our DFT code, 5 runs (100 atoms): 264 to 351 s each on 16 vCPUs (AMD EPYC).", "r²SCAN+rVV10 relaxation, perturbation theory and Allen–Feldman sums in our DFT code, 3 runs (100 atoms): 195 to 232 s each on 16 vCPUs (AMD EPYC)."]}